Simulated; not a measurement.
{"formula": "La2RhZn", "space_group": "P2_1/m", "property": "relaxed structure and formation energy", "method": {"name": "r²SCAN", "program": "dft", "known_error": "On alloys and other crystals with few anions or none in our tests, it missed measured formation enthalpies by 0.05 eV per atom and volumes by 1.5% on average. Its competing phases and elements may have used one too. Put on one zero, their energies agreed within 0.13 meV per atom in nine of ten, but about one magnetic run in fifty ended in another state."}, "notes": ["A learned potential took the relaxation's first steps, and DFT finished it. No distortion of lower symmetry was looked for, except any that an order of spins or orbitals brings, so the crystal may be unstable against one.", "The hull is built from a list of measured and predicted phases of these elements, in the same method. Most of those were relaxed by a learned potential and then loosely by DFT, which in a few left the potential's cell as it was.", "In our tests the cohesive energies of 22 transition metals missed by 0.4 eV per atom on average, and a compound carries its elements' errors in proportion.", "The states at the Fermi level are averaged over about 0.1 eV.", "A label such as La1 counts that element's sites, in the structure's order.", "The formation energy is relative to double hcp La, fcc Rh and hcp Zn."], "values": {"formation_energy_eV_per_atom": -0.567, "energy_above_hull_meV_per_atom": 21, "cohesive_energy_eV_per_atom": 4.26, "band_gap_eV": 0.0, "states_at_fermi_level_per_eV_per_atom": 0.7, "unenhanced_sommerfeld_coefficient_mJ_per_K2_per_mol_of_atoms": 1.65, "density_g_per_cm3": 7.16, "volume_Å3_per_atom": 25.86, "magnetic_order": "none", "dimensions_of_bonding": 3, "is_polar": false, "nearest_neighbours_Å": {"Rh–Zn": 2.78, "La–Rh": 2.86}, "neighbours": {"La1": "3 Rh (2 at 2.86 and 1 at 3.56 Å), 4 Zn (1 at 3.17, 2 at 3.19 and 1 at 3.46 Å) and 9 La at 3.90 to 4.14 Å", "La2": "3 Rh (2 at 2.92 and 1 at 3.19 Å), 3 Zn (1 at 3.11 and 2 at 3.22 Å) and 9 La at 3.82 to 4.05 Å [1 more Rh at 3.64 Å]", "Rh": "2 Zn at 2.78 Å and 7 La at 2.86 to 3.64 Å", "Zn": "2 Rh at 2.78 Å (94° apart) and 7 La at 3.11 to 3.46 Å"}, "lowest_mixture_of_other_formulas": [{"formula": "LaZn2", "space_group": "Imma", "share_of_atoms": 0.375, "formation_energy_eV_per_atom": -0.4, "structure_is_from": "the Materials Project"}, {"formula": "La5Rh3", "space_group": "P-1", "share_of_atoms": 0.333, "formation_energy_eV_per_atom": -0.67, "structure_is_from": "Alexandria"}, {"formula": "La4Rh3", "space_group": "I-43d", "share_of_atoms": 0.292, "formation_energy_eV_per_atom": -0.736, "structure_is_from": "the Materials Project"}], "energy_above_that_mixture_meV_per_atom": 21}, "structure": {"cell": {"a": 6.305, "b": 4.054, "c": 8.652, "beta": 110.69}, "sites": [["La", "2e", 0.219, 0.25, 0.4108], ["La", "2e", 0.228, 0.25, 0.9522], ["Rh", "2e", 0.6883, 0.25, 0.7904], ["Zn", "2e", 0.6343, 0.25, 0.2857]], "relaxed_in": "r²SCAN", "before_relaxation": {"source": "a calculated one from the Alexandria database", "space_group": "P2_1/m", "cell": {"a": 6.262, "b": 4.08, "c": 8.709, "beta": 110.74}, "sites": [["La", "2e", 0.2164, 0.25, 0.412], ["La", "2e", 0.2257, 0.25, 0.9501], ["Rh", "2e", 0.6916, 0.25, 0.7918], ["Zn", "2e", 0.6342, 0.25, 0.2858]]}}, "notes_on_the_results": {"notes": ["Learned potentials relaxed some other structures of this formula and put them higher, and DFT didn't calculate them. The nearest is in space group Fm-3m, and is estimated to lie about 95 meV per atom higher.", "The relaxed crystal is itself among the listed phases, one from Alexandria.", "No lower state came from starting with parallel or opposed spins."]}, "run_times": {"relaxation_and_ground_state": ["The learned potential PET-MAD, first guess at the structure, which DFT may not use (8 atoms): 9 s on 4 vCPUs (Intel Xeon).", "r²SCAN single point, 10 runs (8 atoms): from 14 s (168 k-points, light settings) to 59 s (168 k-points, spin-polarised, light settings) on 4 vCPUs (AMD EPYC), summing to 5.1 min.", "r²SCAN single point, 3 runs: from 11 s (8 atoms, 420 k-points) to 24 s (16 atoms, 84 k-points, spin-polarised, light settings) on 16 vCPUs (AMD EPYC), summing to 58 s.", "r²SCAN relaxation (8 atoms, 200 k-points, 6 steps): 17 s on 16 vCPUs (AMD EPYC).", "r²SCAN single point with band energies (8 atoms, 240 k-points, bands at 324 k-points): 26 s on 16 vCPUs (AMD EPYC).", "Together these used 48 vCPU-minutes."]}}